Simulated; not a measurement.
{"formula": "Ca2TiO(PO4)2", "space_group": "Cc", "property": "band gap under pressure", "method": {"name": "r²SCAN, from cells of slightly less and more volume with the shape and atoms relaxed, at 0 K", "program": "dft", "known_error": "In our tests of r²SCAN on nine mostly stiff crystals without moments, the gap's dE/d ln V was on average 1.0 eV from the measured one and its dE/dP 7 meV per GPa, though a soft crystal's error per GPa can be many times that."}, "notes": ["The remaining notes are on the crystal's structure and ground state.", "In a wide-gap oxide of Ti, V, Nb, Ta, Mo or W, the gap in r²SCAN is typically 0 to 15% below the measured edge of absorption, by our tests."], "values": {"gap_slope_with_pressure_meV_per_GPa": -15.1, "gap_slope_with_log_volume_eV": 1.54, "least_direct_gap_slope_with_log_volume_eV": 1.54, "hydrostatic_bulk_modulus_GPa": 102}, "structure": {"cell": {"a": 7.155, "b": 15.482, "c": 6.659, "beta": 120.02}, "sites": [["Ca", "4a", 0, 0.0428, 0], ["Ca", "4a", 0.0045, 0.3781, 0.5068], ["Ti", "4a", 0.2376, 0.2467, 0.2414], ["P", "4a", 0.004, 0.1608, 0.5078], ["P", "4a", 0.0038, 0.4265, 0.0073], ["O", "4a", 0.005, 0.2013, 0.0105], ["O", "4a", 0.1168, 0.1038, 0.7236], ["O", "4a", 0.1174, 0.3658, 0.2241], ["O", "4a", 0.1664, 0.2223, 0.4882], ["O", "4a", 0.1753, 0.482, 0.0012], ["O", "4a", 0.3336, 0.0185, 0.5166], ["O", "4a", 0.3441, 0.2762, 0.0259], ["O", "4a", 0.3896, 0.3963, 0.7925], ["O", "4a", 0.3923, 0.1333, 0.2895]], "relaxed_in": "r²SCAN", "starting_structure": "a guess, made by putting other elements into another crystal's structure, and relaxing or resizing it with learned potentials"}, "ground_state": {"method": "r²SCAN", "program": "dft", "energy_above_hull_meV_per_atom": 10, "band_gap_eV": 3.35, "magnetic_order": "none"}, "notes_on_the_results": {"notes": ["With 2% less and more volume (steps of 0.02 in ln V), and the shape and atoms relaxed, the pressure changes by +2.26 and −1.80 GPa, which is a bulk modulus of 102 GPa. Each 1% of volume changes a by 0.22%, b by 0.19% and c by 0.56%, and the angles too.", "The r²SCAN gap changes by −31 meV when squeezed and by +30 meV when stretched, so dE/d ln V is 1.54 eV and dE/dP is −15.1 meV per GPa.", "The gap stays direct, so the least direct gap has nearly the same slope."]}, "run_times": {"this_property": ["r²SCAN relaxation in a fixed cell, 9 runs (28 atoms, 135 k-points): from 30 s (1 step) to 66 s (6 steps) on 16 vCPUs (AMD EPYC), summing to 8.6 min.", "r²SCAN single point with band energies, 3 runs (28 atoms, 32 k-points, bands at 57 k-points): 21 to 22 s each on 16 vCPUs (AMD EPYC), summing to 64 s.", "Together these used 2.6 vCPU-hours."]}}